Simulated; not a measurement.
{"formula": "Ti4V3Mo4", "space_group": "C2/m", "property": "magnetic ground state among collinear orders", "method": {"name": "r²SCAN", "program": "dft", "known_error": "On metals of V to Ni other than oxides and halides in our tests, it told rightly whether a magnet has a net moment or is an antiferromagnet in 82 of 96, made strong magnets' net moments 14% too large on average, and gave moments to 13 of 22 that have no magnetic order. Its competing phases and elements may have used any of our builds. Put on one zero, their energies agreed within 0.13 meV per atom in nine of ten, but about one magnetic run in fifty ended in another state."}, "notes": ["The moments are spins alone, and a site's is that within a sphere whose radius is about 0.4 of its atom's shortest bond.", "A label such as Ti1 counts that element's sites, in the structure's order.", "Plain r²SCAN's moments in the antiferromagnetic metals that we tested were about right where the measured ones are large, but 1 to 2 μB too high where those are about 2 μB or less. Plain r²SCAN also gives moments, small or large, to many metals that have no magnetic order."], "caution": "Some of these results are doubtful; see the notes after them.", "values": {"magnetic_order": "antiferromagnetic", "kind_of_order_is_decided_in_this_method": true, "net_moment_μB_per_formula_unit": 0.0, "site_moments_μB": {"Ti1": [0.29, -0.29], "Ti2": [0.34, -0.34], "V1": [0.9, -0.9], "V2": [0.96, -0.96], "Mo1": [0.14, -0.14], "Mo2": [0.23, -0.23]}, "list_of_orders": [{"order": "the ground state's order (spins opposed in all of the Ti2–Ti2 pairs at 2.79 Å, all of the V1–V1 pairs at 2.79 Å, none of the Ti2–Ti2 pairs at 2.81 Å, none of the V1–V1 pairs at 4.31 Å, none of the V1–V2 pairs at 4.36 Å and none of the V2–V2 pairs at 6.84 Å)", "energy_meV_per_magnetic_atom": -4.6}, {"order": "spins opposed in none of the V1–V1 pairs at 2.79 Å, none at 4.31 Å, none of the V1–V2 pairs at 4.36 Å and all of the V2–V2 pairs at 6.84 Å (0.1 μB on Ti and 0.5 μB on V)", "energy_meV_per_magnetic_atom": -1.4}, {"order": "spins opposed in all of the Ti2–Ti2 pairs at 2.79 Å, all of the V1–V1 pairs at 2.79 Å, none of the Ti2–Ti2 pairs at 2.81 Å, none of the V1–V1 pairs at 4.31 Å, all of the V1–V2 pairs at 4.36 Å and none of the V2–V2 pairs at 6.84 Å (0.3 to 0.7 μB on V)", "energy_meV_per_magnetic_atom": -1.1}, {"order": "parallel spins (no moment on Ti and 0.4 μB on V)", "energy_meV_per_magnetic_atom": 0}]}, "structure": {"cell": {"a": 28.003, "b": 4.35, "c": 2.783, "beta": 93.83}, "sites": [["Ti", "4i", 0.09, 0, 0.6955], ["Ti", "4i", 0.2742, 0, 0.2243], ["V", "2a", 0, 0, 0], ["V", "4i", 0.3644, 0, 0.876], ["Mo", "4i", 0.1798, 0, 0.4325], ["Mo", "4i", 0.4547, 0, 0.6483]], "relaxed_in": "r²SCAN", "starting_structure": "a calculated one from the Alexandria database"}, "ground_state": {"method": "r²SCAN", "program": "dft", "energy_above_hull_meV_per_atom": 40}, "notes_on_the_results": {"notes": ["By their coarse meshes of k-points, the list's energies can be several meV off.", "Spins are opposed in all of the V1–V1 pairs at 2.78 Å and in all of the V2–V2 pairs at 2.78 Å. The spins form alternating (001) layers, 2.8 Å apart.", "This is the lowest state found from 13 collinear starts. The list's distances and energies, per V, are from rougher runs with fewer k-points, on the structure relaxed from parallel spins. With the two compared states relaxed and with the full k-points, this state lies 8.3 meV per V below parallel spins. The list leaves out further states, from +3.5 up."]}}